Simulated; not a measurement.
{"formula": "Zr2Co3Ga", "space_group": "P6_3/mmc", "property": "electric field gradients and quadrupole couplings", "method": {"name": "r²SCAN", "program": "dft", "known_error": "In our tests on 74 crystals, none a known magnet or with a U, 83 quadrupole couplings lay typically 10% from the measured ones, but small ones can be far off, and in four salts with nearly degenerate d orbitals Fe's Mössbauer splittings were mostly 1.6 to 3 times too large."}, "notes": ["The gradients are for atoms at rest. Vzz is the tensor's principal value of largest size. A coupling is the size of eQVzz/h, for the isotope's tabulated quadrupole moment Q (Stone, IAEA, INDC(NDS)-0833, 2021).", "The gradients are those of the magnetic state, whose order, uneven filling of the orbitals or slight distortion can give a site a gradient or an asymmetry that the structure's symmetry forbids. Where it makes a site's atoms differ, the largest is given. An NQR line leaves out the hyperfine field of that order, which would split it.", "The remaining notes are on the crystal's structure and ground state.", "r²SCAN puts the magnetic metals Cr, Fe and Co too low in energy beside many of their compounds, so one that has been made can seem unstable, most of all where that element is among its competing phases.", "r²SCAN can give a metal moments that are too large, or that the real one lacks, and can choose the wrong order."], "caution": "Some of these results are doubtful; see the notes after them.", "values": {"sites": {"Zr": {"Vzz_1e21_V_per_m2": -0.07, "asymmetry": 0.0, "isotope": "91Zr", "quadrupole_coupling_size_MHz": 0.304, "highest_NQR_line_MHz": 0.091}, "Co": {"Vzz_1e21_V_per_m2": -2.1, "asymmetry": 0.88, "isotope": "59Co", "quadrupole_coupling_size_MHz": 21.4, "highest_NQR_line_MHz": 4.2}, "Ga": {"Vzz_1e21_V_per_m2": -0.13, "asymmetry": 0.0, "Vzz_axis": "along c", "isotope": "69Ga", "quadrupole_coupling_size_MHz": 0.544, "highest_NQR_line_MHz": 0.272}}}, "structure": {"cell": {"a": 4.969, "c": 8.243}, "sites": [["Zr", "4f", "1/3", "2/3", 0.0708], ["Co", "6h", 0.8263, 0.6526, 0.25], ["Ga", "2a", 0, 0, 0]], "relaxed_in": "r²SCAN", "starting_structure": "a calculated one from the Materials Project"}, "ground_state": {"method": "r²SCAN", "program": "dft", "energy_above_hull_meV_per_atom": 44, "magnetic_order": "antiferromagnetic"}, "notes_on_the_results": {"notes": ["By Löwdin's projections, Ga's p orbital along the axis of Vzz holds 1.01 electrons, and the two across it 0.99 each on average. These counts move charge from anions to cations, so they compare only between sites with like neighbours, and to about 0.03 electron. In our tests an imbalance of under 0.2 electron followed the gradient poorly.", "At Zr and Co, a coarser mesh of k-points may change the gradient by up to a quarter, or by 0.04 × 10²¹ V/m² where it is small.", "Where the asymmetry is near 1, Vzz's sign and axis say little."]}, "run_times": {"this_property": ["r²SCAN single point with electric field gradients, 2 runs (12 atoms, spin-polarised): 69 s (1,352 k-points) and 80 s (600 k-points) on 16 vCPUs (AMD EPYC).", "r²SCAN single point (12 atoms, 800 k-points, spin-polarised): 58 s on 16 vCPUs (AMD EPYC).", "Together these used 55 vCPU-minutes."]}}